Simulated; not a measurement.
{"step": "HfF3* → HfF2* + F*", "face": "HfN(100)", "about": "Part of a network of reactions for the thermal atomic layer deposition of HfN on itself. The slab was cut from the crystal at rev-vdW-DF2's lattice (a = 4.529 Å), and is 6.9 Å thick, with its lowest 50% of atoms held and Hf and N outermost. In rev-vdW-DF2 it had the lowest surface energy of 6 endings with the film's own formula, of 6 low-index faces that aren't polar, each in its smallest cell. In rev-vdW-DF2's tests of this slab with Cl, CO and an adatom, a finer k-mesh than the energies' moved an energy of adsorption by up to 0.02 eV (1.1%), a wider cell (where the site was the same) by 0.01 eV (0.6%), and more held layers by 0.07 eV (3.0%), where the percentages are of those energies' mean size. Its low work function can bring the program's warning of density in the vacuum, but 7.5 Å more vacuum moved the energies of NH₃, NH₂ and Br by at most 0.001 eV (0.1% of their binding). Vibrations are taken on a rigid slab, so by the reduced mass the stretch of a bond to one of its N, other than H's, can be a quarter or more too low.", "method": "Plane-wave PAW DFT in our DFT code. rev-vdW-DF2 made the structures and vibrations, from starts that learned potentials proposed, and r²SCAN+rVV10, optB88-vdW and RPBE are single points on those structures. optB88-vdW is close kin to rev-vdW-DF2, so their agreement shows little, and RPBE has no dispersion, so it binds large fragments too weakly. A star marks what is adsorbed. Each fragment is alone in its cell on a clean face, where a film that grows is crowded and rough. Energies are electronic, with no zero-point energy unless they say so. The slab is Hf40N40, with its lowest 40 atoms held, in a cell of 1.03 nm² by 25 Å, with a dipole correction. Its k-mesh is 2×2 shifted for structures and 3×3 for energies, which are extrapolated from a Gaussian smearing of 0.2 eV. Each energy had a search for lower electronic states. rev-vdW-DF2's also tested for a magnet, and the other methods have spin only where it found one. Wavenumbers are with the slab held still, so by the reduced mass the stretch of a bond to one of its atoms is too low, by up to about half where that atom is much the lighter. Reactants and products are each at their lowest found, and apart, from runs that aren't among those timed here. Atoms count as bonded within 1.22 times the sum of their covalent radii plus 0.1 Å, and hollows of different stacking aren't told apart.", "search": "The learned potential PET-MAD began 18 scans and 40 guesses with the bonds half made, and refined the lowest, which it also tried at 24 other places. Another learned potential climbed from 32 copies of the lowest tops. DFT tried 2 of the lowest paths, and a lower one may exist. Moves between sites and conformers are taken to be faster than the step. One calculator jumped between all these structures, which is the likely cause of any warning on its trajectory's energy.", "known_errors": ["Against 15 barriers of small molecules on Ru, Rh, Ir and NiAl, derived from measurements (three are those of functionals that match molecular beams, one of them RPBE), the mean absolute error was 0.41 eV (46% of the mean size) in rev-vdW-DF2, 0.50 (55%) in r²SCAN+rVV10, 0.35 (39%) in optB88-vdW and 0.16 (18%) in RPBE. On average rev-vdW-DF2 put the 7 from the gas 0.56 eV (77%) too low, the 5 splittings on the surface 0.29 eV (31%) too low and the 3 recombinations 0.28 eV (22%) too high. In rev-vdW-DF2, 29 differences between them of over 0.2 eV (0.87 on average) were 58% off, and 86% had the right sign. So rev-vdW-DF2 missed our pass mark (0.2 eV and 25%, with differences under 50% off and 85% right in sign). RPBE met it. Trends between faces are barely tested. No measured case had a halogen, a precursor or a large ligand, or was on Mo or a silicide.", "In all 26 whole reactions that were checked against tabulated enthalpies (of metal halides, carbonyls and RuO₄), all four methods put the way from the gaseous precursor to the film too far uphill, by a mean 1.6 to 1.9 eV a molecule (47% to 57% of the mean size). Their spread doesn't show this error, and how it's shared among the steps is unknown.", "A random 162 steps were searched again on PET-MAD alone, about three times as hard and from another seed. In rev-vdW-DF2 its top was over 0.1 eV lower (about 14% of a typical barrier) in 24, and that much higher in 11. Only 10 of the lower ones were converged saddles that lead to the products, and those were at most 0.5 eV lower.", "As a test of the program alone, VASP made r²SCAN+rVV10 single points on the same structures for 1099 steps of smaller fragments without spin. Its barriers differed from our DFT code's by a mean 0.004 eV (0.6% of their mean size), and by at most 0.03."], "outcome": "The top is a saddle that was converged on DFT's forces, with a negative curvature along its mode. DFT relaxations from its two sides gave the structures before and after it. Those could stop at 0.05 eV/Å, so either may be a shelf and no true minimum.", "top_above_the_reactants_eV": {"rev-vdW-DF2": 1.02, "r²SCAN+rVV10": 1.08, "optB88-vdW": 0.99, "RPBE": 1.2, "range": "0.21 eV, 20% of their mean size (0.09 eV without RPBE)"}, "reaction_energy_eV": {"rev-vdW-DF2": 0.22, "r²SCAN+rVV10": 0.23, "optB88-vdW": 0.19, "RPBE": 0.28, "range": "0.09 eV, 39% of their mean size (0.04 eV without RPBE)", "signs": "agree"}, "rates": {"about": "By transition-state theory, at kT/h over the highest in free energy of the top and the two sides, with no tunnelling, diffusion or count of equivalent paths. Where two fragments meet, a constant is per site, and is to be multiplied by both coverages. The adsorbate's atoms vibrate harmonically on a rigid slab, with imaginary modes and those under 50 cm⁻¹ raised to that, which understates the entropy of what is loosely bound.", "°C": [200, 300, 400], "forward": {"rev-vdW-DF2_zero_point_change_to_the_top_eV": -0.02, "rev-vdW-DF2_prefactor_over_the_top_at_300_°C_per_s": "1.3e+12", "log10_rate_constant_per_s": {"rev-vdW-DF2": [1.4, 3.3, 4.6], "r²SCAN+rVV10": [0.7, 2.7, 4.1], "optB88-vdW": [1.7, 3.6, 4.8], "RPBE": [-0.5, 1.7, 3.3], "range": [2.2, 1.9, 1.5], "range_without_RPBE": [1.0, 0.9, 0.7]}}, "backward": {"rev-vdW-DF2_zero_point_change_to_the_top_eV": -0.01, "rev-vdW-DF2_prefactor_over_the_top_at_300_°C_per_s": "2.2e+12", "log10_rate_constant_per_s": {"rev-vdW-DF2": [3.9, 5.4, 6.4], "r²SCAN+rVV10": [3.3, 4.9, 6.0], "optB88-vdW": [3.9, 5.4, 6.4], "RPBE": [2.6, 4.3, 5.5], "range": [1.3, 1.1, 0.9], "range_without_RPBE": [0.6, 0.5, 0.4]}}}, "in_rev-vdW-DF2": {"apart": {"HfF3*": "Hf to 4 Hf and 1 N; F to 1 Hf (×2)", "HfF2*": "Hf to 4 Hf and 1 N; F to 1 Hf (×2)", "F*": "F to 1 Hf"}, "along_the_path": {"before": {"eV_against_the_top_on_the_structures_mesh": -0.63, "parting_Hf1–F3_Å": 2.22, "bonded": "Hf to 4 Hf and 1 N; F to 1 Hf (×3)"}, "top": {"eV_against_the_top_on_the_structures_mesh": 0.0, "parting_Hf1–F3_Å": 3.5, "bonded": "Hf to 4 Hf and 1 N; F to 1 Hf (×2); F to 2 Hf"}, "after": {"eV_against_the_top_on_the_structures_mesh": -0.72, "parting_Hf1–F3_Å": 5.06, "bonded": "Hf to 4 Hf and 1 N; F to 1 Hf (×3)"}}, "at_the_top": {"bonds_to_the_slab_Å": {"Hf1–N(s)": [2.04], "Hf1–Hf(s)": [3.02, 3.12, 3.15, 3.19], "F2–Hf(s)": [2.27], "F3–Hf(s)": [2.1, 2.67], "F4–Hf(s)": [2.26]}, "own_bonds_Å": {"Hf1–F2": 2.04, "Hf1–F4": 2.05}, "bader_charge_e": -1.07, "bader_charges_e": {"Hf1": 1.29, "F2": -0.79, "F3": -0.79, "F4": -0.79}, "work_function_eV": {"clean": 2.87, "with_it": 3.28}, "d_band_centre_of_the_bonded_atoms_when_clean_eV": 1.44, "largest_move_of_a_slab_atom_Å": 0.27, "wavenumbers_cm-1": "81i 76 87 140 151 163 207 237 258 387 444 454", "structure_Å": "Hf1 0.00 0.00 2.03; F2 -1.86 0.83 2.20; F3 -0.72 -3.42 1.82; F4 1.77 -1.02 2.17; Hf(s) -2.15 0.89 -0.05; Hf(s) -1.09 -2.29 0.10; Hf(s) 2.03 -1.18 -0.06; Hf(s) 0.98 1.97 -0.04; N(s) -0.07 -0.16 0.00; Hf(s) -0.08 -5.17 -0.08"}}, "run_times": ["a search for a fragment's poses with the learned potential PET-MAD (84 atoms): 384 s on 16 vCPUs (Intel Xeon).", "a search for a step's saddles with the learned potential PET-MAD (84 atoms): 937 s on 16 vCPUs (Intel Xeon).", "rev-vdW-DF2 search for a saddle and its ends in our DFT code, with the learned potential PET-MAD choosing the steps (84 atoms): 805 s on 16 vCPUs (AMD EPYC).", "rev-vdW-DF2 relaxation of a slab in our DFT code (80 atoms): 41 s on 16 vCPUs (AMD EPYC).", "rev-vdW-DF2 single point on a slab in our DFT code, with a search for lower electronic states, 3 runs (80 to 84 atoms): 50 to 641 s each on 16 vCPUs (AMD EPYC, Intel Xeon).", "r²SCAN+rVV10 single point on a slab in our DFT code, with a search for lower electronic states, 2 runs (80 to 84 atoms): 172 to 185 s each on 16 vCPUs (AMD EPYC).", "optB88-vdW single point on a slab in our DFT code, with a search for lower electronic states, 2 runs (80 to 84 atoms): 68 to 94 s each on 16 vCPUs (AMD EPYC, Intel Xeon).", "RPBE single point on a slab in our DFT code, with a search for lower electronic states, 2 runs (80 to 84 atoms): 60 to 67 s each on 16 vCPUs (AMD EPYC).", "searches for saddles and their ends with a learned potential, and not DFT (84 atoms): 21 s on one shared H100.", "rev-vdW-DF2 force constants of an adsorbate by finite differences in our DFT code (84 atoms): 1,189 s on 16 vCPUs (Intel Xeon)."]}